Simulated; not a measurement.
{"formula": "KErP2S7", "space_group": "P2_1/c", "property": "band gap under pressure", "method": {"name": "r²SCAN, from cells of slightly less and more volume with the shape and atoms relaxed, at 0 K", "program": "our DFT code", "known_error": "In our tests of r²SCAN on nine mostly stiff crystals without moments, the gap's dE/d ln V was on average 1.0 eV from the measured one and its dE/dP 7 meV per GPa, though a soft crystal's error per GPa can be many times that; none of those tests used our PAW files with 4f in the core."}, "notes": ["With 4f held in the core, the band edges are those of the other electrons, and the real crystal may have a 4f level between them.", "The remaining notes are on the crystal's structure and ground state.", "Er is calculated as trivalent, with its 4f electrons held in the core, so their moment and levels are left out. Its PAW file is pslibrary's, regenerated with an added f projector that was set by agreement with VASP.", "The gap in r²SCAN is usually too narrow, but the 4f levels that are left out, above all Pr's and Tb's, can really lie inside a wide gap, and make the real one narrower still."], "caution": "Some of these results are doubtful; see the notes after them.", "structure": {"cell": {"a": 9.577, "b": 12.34, "c": 8.977, "beta": 90.15}, "sites": [["K", "4e", 0.1093, 0.1901, 0.1294], ["Er", "4e", 0.3584, 0.6429, 0.6076], ["P", "4e", 0.2255, 0.6063, 0.976], ["P", "4e", 0.323, 0.0341, 0.8015], ["S", "4e", 0.1306, 0.7118, 0.1139], ["S", "4e", 0.1319, 0.5575, 0.7876], ["S", "4e", 0.1739, 0.5319, 0.4307], ["S", "4e", 0.2572, 0.0487, 0.5762], ["S", "4e", 0.3544, 0.1921, 0.8542], ["S", "4e", 0.4077, 0.6796, 0.9188], ["S", "4e", 0.5, 0.5545, 0.3211]], "relaxed_in": "r²SCAN", "starting_structure": "a calculated one from the Materials Project"}, "values": {"gap_slope_with_pressure_meV_per_GPa": -16.9, "gap_slope_with_log_volume_eV": 0.39, "least_direct_gap_slope_with_log_volume_eV": 0.45, "hydrostatic_bulk_modulus_GPa": 23.0}, "ground_state": {"method": "r²SCAN", "program": "our DFT code", "energy_above_hull_meV_per_atom": 0, "band_gap_eV": 3.04, "magnetic_order_without_4f_moments": "none"}, "notes_on_the_results": {"notes": ["With 2% less and more volume (steps of 0.02 in ln V), and the shape and atoms relaxed, the pressure changes by +0.50 and −0.42 GPa, which is a bulk modulus of 23.0 GPa. Each 1% of volume changes a by 0.43%, b by 0.39% and c by 0.18%, and the angles too.", "The r²SCAN gap changes by −8 meV when squeezed and by +7 meV when stretched, so dE/d ln V is 0.39 eV and dE/dP is −16.9 meV per GPa.", "The least direct gap changes by −9 meV when squeezed and by +9 meV when stretched, so its dE/d ln V is 0.45 eV and its dE/dP is −19.5 meV per GPa.", "A slope of under 1 eV in the volume is within the method's error, so even its sign is unsure."]}, "run_times": {"this_property": ["Our DFT code, r²SCAN relaxation in a fixed cell, 9 runs (44 atoms, 36 k-points): from 40 s (4 steps) to 75 s (6 steps) on 16 vCPUs (AMD EPYC), summing to 8.6 min.", "Our DFT code, r²SCAN single point with band energies, 3 runs (44 atoms, 12 k-points): from 20 s (bands at 26 k-points) to 26 s (bands at 25 k-points) on 16 vCPUs (AMD EPYC), summing to 69 s.", "Together these used 2.6 vCPU-hours."]}}